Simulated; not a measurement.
{"material": "amorphous Ti₅₁Pb₄₀Nb₉ oxide", "nominal_atomic_percent": {"Nb": 3.4, "O": 62.19, "Pb": 15.12, "Ti": 19.28}, "how_its_cells_were_made": "The learned potential PET-MAD-S 1.6 cooled 6 melts of about 100 atoms (starting temperature 3200 to 3900 K) at 69 to 85 K/ps, with its pressure corrected to DFT's, to 45% of their starting temperature, and then to 300 K in a few ps. VASP, in r²SCAN+rVV10 without spin, then relaxed each glass's atoms and volume at 0 K. Springs kept the hot anions from pairing. So fast a quench leaves more disorder than a real glass has, and the composition may really crystallise or unmix.", "cells": 6, "density": {"method": "The volume that VASP's r²SCAN+rVV10 gave after the learned potential's quench.", "known_error": "It was 4% from the measured density (root mean square) in 45 oxide glasses and dense films.", "g_per_cm3": 6.08}, "thermal_conductivity": {"method": "Calculated by the harmonic theory of Allen and Feldman, in r²SCAN+rVV10 without spin, by our plane-wave PAW DFT code. That relaxed each cell's atoms again at its volume, to 0.003 eV/Å, and found its force constants by perturbation theory, at 500 eV and Γ. They were interpolated to 4×4×4 wavevectors, with the long-ranged forces of the Born charges. A mode's diffusivity sums its couplings to the others by the heat flux, and we gave that sum's delta function a Gaussian's standard deviation of 0.97 to 1 meV, which is four spacings of the lower half of the modes. The modes have Bose–Einstein statistics, and the structure is frozen at every temperature. Anharmonicity, the long free paths of sound waves, any electrons' heat and a film's interfaces are left out.", "known_error": "It usually reads low, and it failed its check on films. For about 55 bulk oxide glasses at room temperature, it gave a median 0.8 of the measured value, and 0.65 to 1.1 for eight in ten. About a quarter of those were measured as diffusivities, which we multiplied by our own heat capacities. For 19 oxide and nitride films the median was 0.8 too, but that range was 0.5 to 1.6, and it predicted the changes between one laboratory's films no better than assuming none. In–Zn and In–Ga–Zn oxides read 0.45 to 0.75, and no oxide of Hf or Zr could be checked. Other temperatures are nearly unchecked, and the cold values can be much lower still, as Si₃N₄'s was at 100 K.", "numerical_tests": "In tests on three to fourteen oxide cells each, other k-points, a higher cutoff or HSE06 moved the value at 300 K by under 2%. Twice the atoms moved Al₂O₃'s by 2%, and SiO₂'s by −1 ± 8%. VASP's force constants, with our own sum, agreed within 3% in two cells.", "cautions": ["Some of these results are doubtful; see the notes after them."], "at_300_k_w_per_m_k": 0.659, "its_standard_error_over_the_cells": 0.008, "by_cell_at_300_k_w_per_m_k": {"1": 0.642, "2": 0.651, "3": 0.669, "4": 0.642, "5": 0.655, "6": 0.692}, "thermal_diffusivity_at_300_k_mm2_per_s": 0.299, "by_temperature_w_per_m_k": {"100 K": 0.324, "150 K": 0.453, "200 K": 0.545, "250 K": 0.611, "300 K": 0.659, "400 K": 0.718, "500 K": 0.751, "600 K": 0.771}, "notes_on_the_results": {"cautions": ["In cells 3, 5 and 6, some interpolated modes away from Γ are imaginary, and are left out."]}}, "minimum_thermal_conductivity": {"method": "Cahill and Pohl's formula, for comparison, with the speeds of sound from Voigt's averages of VASP's r²SCAN+rVV10 elastic constants. For those a learned potential proposed how the ions follow a strain.", "known_error": "For about 75 oxides and nitrides, the value at 300 K was a median 1.0 times the measured one, and 0.7 to 1.6 for eight in ten. Such cells' Young's moduli average about a fifth under the measured ones, so the speeds are probably a tenth low.", "longitudinal_and_transverse_speeds_km_per_s": [3.77, 1.93], "at_300_k_w_per_m_k": 0.67, "at_high_temperature_w_per_m_k": 0.71}, "thermodynamics": {"method": "Our harmonic sums over the same r²SCAN+rVV10 modes of our DFT code, at constant volume.", "known_error": "They weren't checked against measurements. They leave out anharmonicity, expansion, the glass transition and the configurational entropy.", "heat_capacity_j_per_g_k": {"100 K": 0.173, "150 K": 0.242, "200 K": 0.295, "250 K": 0.334, "300 K": 0.362, "400 K": 0.398, "500 K": 0.419, "600 K": 0.431}, "vibrational_entropy_at_300_k_j_per_k_and_mole_of_atoms": 23.8, "zero_point_energy_mev_per_atom": 62.6}, "vibrations": {"method": "Our sums over the same harmonic r²SCAN+rVV10 modes and Allen–Feldman diffusivities of our DFT code, with the cells pooled. A participation ratio is 1 where all atoms share a mode's energy equally.", "known_error": "They weren't checked against measurements. In four cells of various glasses, VASP's wavenumbers agreed within about 5 cm⁻¹ (root mean square). So small a cell describes the lowest band poorly, and overstates a localised mode's participation ratio.", "columns": ["per cent of the modes", "their mean diffusivity in mm²/s", "per cent of the conductivity at 300 K", "their mean participation ratio at Γ", "per cent of the infrared intensity at Γ, by the Born charges of every cell"], "by_wavenumber_per_cm": {"0 to 50": [5.7, 0.377, 9.2, 0.11, 0.3], "50 to 100": [11.4, 0.229, 11.0, 0.16, 1.9], "100 to 150": [8.1, 0.327, 11.0, 0.42, 3.6], "150 to 200": [8.3, 0.358, 12.0, 0.42, 3.8], "200 to 250": [8.7, 0.339, 11.5, 0.41, 4.1], "250 to 300": [8.2, 0.328, 10.0, 0.41, 7.1], "300 to 350": [7.6, 0.305, 8.2, 0.38, 8.7], "350 to 400": [6.8, 0.29, 6.5, 0.35, 8.4], "400 to 450": [6.1, 0.261, 4.9, 0.31, 7.3], "450 to 500": [5.1, 0.227, 3.3, 0.27, 8.2], "500 to 550": [4.2, 0.251, 2.8, 0.25, 11.1], "550 to 600": [3.8, 0.284, 2.5, 0.24, 9.5], "600 to 650": [4.1, 0.26, 2.3, 0.24, 10.2], "650 to 700": [2.9, 0.318, 1.8, 0.24, 6.8], "700 to 750": [2.5, 0.296, 1.2, 0.23, 4.2], "750 to 800": [2.5, 0.252, 1.0, 0.21, 2.1], "800 to 850": [2.6, 0.173, 0.6, 0.15, 1.9], "850 to 900": [1.1, 0.117, 0.2, 0.09, 0.7], "900 to 950": [0.1, 0.01, 0.0, 0.04, 0.1]}}, "dielectric_response": {"method": "Perturbation theory in r²SCAN+rVV10 by our DFT code, on a shifted 2×2×2 mesh, with the ions' part from the harmonic modes at Γ. One soft mode can dominate that part in a cell, so these are medians over every cell.", "known_error": "These weren't themselves checked against measurements. In 356 oxide cells both constants were a median 2% above those of a method in VASP, whose static constant erred by about 25% against measured oxides. That one was 1.6 to 1.8 times too high for five of nine films with much La or Zr, and only 0.4 to 0.6 of the four highest measured constants, those of Nb₂O₅, SrTa₂O₆, LaLuO₃ and a bismuth borate.", "electronic_dielectric_constant": 5.12, "static_dielectric_constant": 28.3, "mean_born_charges_e": {"Nb": 5.67, "O": -2.63, "Pb": 3.29, "Ti": 4.84}}, "run_times": ["r²SCAN+rVV10 relaxation, perturbation theory with a field and Allen–Feldman sums in our DFT code, 6 runs (97 to 101 atoms): 478 to 884 s each on 16 vCPUs (AMD EPYC)."]}